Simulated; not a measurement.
{"formula": "ZnTiO3", "space_group": "R-3", "property": "point defect", "of": {"defect": "Nb on Ti's site"}, "method": {"name": "HSE06 supercell at one k-point, with the atoms relaxed from where r²SCAN left them after a search in PBEsol, and corrected for its size, with r²SCAN's changes of energy in a larger supercell of 190 atoms", "program": "VASP 6.6.1, with our DFT code for the band gap and the permittivities, and pydefect 0.10.1 for the correction", "known_error": "Twenty donors' levels were 0.13 eV from measured ones on average, but the eight deeper than 0.1 eV were 0.3 off and the worst 1.2; those tests had no larger supercell and no relaxation in the hybrid."}, "notes": ["Charges from +1 to −1 were calculated, in a supercell of 80 atoms whose images lie 10.1 Å apart. There, at one mean-value k-point, away from Γ, VASP relaxed twelve defect structures with PBEsol, and then, with r²SCAN, the best at each charge that the defect held. A relaxation stops, often at its first step in the second functional, once it is predicted to gain under 4 meV more in the first or 8 meV in the second, and that gain is counted. One that runs out of steps may have up to 50 meV left. The size correction (after Kumagai and Oba) uses a static permittivity of 20 to 26 by axis.", "Where Nb has a partly filled d or f shell, its levels are less sure, since its starting structures and spins come from semilocal functionals, and a hybrid too can misplace such a shell.", "Each charge's spin was chosen at a k-point that splits degenerate levels, and in PBEsol unless another came close there, so a higher one may be the true one. Only the nearest neighbours are listed, so longer bonds may be left out.", "The remaining notes are on the crystal's structure and ground state.", "In a wide-gap oxide of Ti, V, Nb, Ta, Mo or W, the gap in r²SCAN is typically 0 to 15% below the measured edge of absorption, by our tests."], "caution": "Some of these results are doubtful; see the notes after them.", "values": {"host_band_gap_eV": 4.88, "stable_charges": [1, 0, -1], "transition_levels": [{"charges": "+1/0", "above_valence_band_eV": 4.05, "below_conduction_band_eV": 0.83}, {"charges": "0/-1", "above_valence_band_eV": 4.36, "below_conduction_band_eV": 0.52}], "capture_of_a_carrier": {"charge_before": 0, "captures": "hole", "zero_phonon_line_eV": 4.05, "relaxation_energy_eV": 1.16, "mean_phonon_energy_meV": 66, "huang_rhys_factor": 17.5, "classical_barrier_to_nonradiative_capture_eV": 1.81, "emission_peak_if_radiative_eV": 2.89, "emission_width_at_300_K_eV": 0.7}}, "structure": {"cell": {"a": 5.071, "c": 13.874}, "sites": [["Zn", "6c", 0, 0, 0.1395], ["Ti", "6c", 0, 0, 0.3542], ["O", "18f", 0.0163, 0.3702, 0.9209]], "relaxed_in": "r²SCAN", "starting_structure": "a calculated one from the Materials Project"}, "ground_state": {"method": "r²SCAN", "program": "our DFT code", "energy_above_hull_meV_per_atom": 9, "magnetic_order": "none"}, "notes_on_the_results": {"notes": ["VASP then relaxed the perfect cell and four of the defect's structures in HSE06, on the same lattice. The perfect cell's atoms moved by up to 0.02 Å, which gained 0.14 eV, and the defect's structures were given the same moves beforehand. The valence-band top is the perfect cell's highest level, moved by r²SCAN's step from its k-point to the true top. The gap of 4.88 eV is HSE06's by our DFT code on r²SCAN's structure, plus the 0.11 eV by which relaxing widened it at the cell's k-point.", "With r²SCAN, VASP also relaxed the states that are stable or nearly so in a larger supercell, of 190 atoms whose images lie 13.6 Å apart, and corrected them likewise. That changed their energies by 0.00 eV at +1, −0.03 eV at 0 and −0.04 eV at −1. HSE06 wasn't run in that cell, and its energies at those charges are given the same changes.", "As the Fermi level rises through the gap, the defect's charge goes from +1 to 0, then −1. (+1/0) lies 4.05 eV above the valence-band top and 0.83 eV below the conduction-band bottom. (0/−1) lies 4.36 eV above the valence-band top and 0.52 eV below the conduction-band bottom.", "Counting from the valence-band top, the study from r²SCAN's energies, in HSE06's gap of 4.77 eV on r²SCAN's structure, has (+1/0) at 3.99 eV; (0/−1) at 4.26 eV.", "At a charge of +1, it has 6 O at 1.91 to 2.09 Å, where Ti had 6 O at 1.86 to 2.08 Å. At a charge of 0, with one unpaired electron and 87% of the atoms' spin on one Ti and one Nb, it has 6 O at 1.91 to 2.15 Å, where Ti had 6 O at 1.86 to 2.08 Å. At a charge of −1, it has 6 O at 1.93 to 2.20 Å, where Ti had 6 O at 1.86 to 2.08 Å.", "The defect's own relaxation in HSE06 gained 0.00 eV at +1, 0.01 eV at 0 and 0.07 eV at −1.", "At a charge of 0 the defect can capture a hole from the valence-band top, which frees 4.05 eV. The atoms then move, by 2.2 amu^½ Å in mass-weighted distance, and give 1.16 eV to phonons, so the emission peaks at 2.89 eV. Of that relaxation, 0.31 eV is the correction for the cell's size, mostly for the ions' polarisation beyond it. The motion and its forces are only those within the cell. By the forces that set off that motion, the phonons' mean energy is 66 meV, and so the Huang–Rhys factor is 17. That makes the band 0.65 eV wide at half its height in the cold, and 0.70 eV at 300 K. The two states' parabolas cross 1.8 eV up, which is the classical barrier to capture without light. Any error in HSE06's gap passes into these energies. Stiff modes rule the phonons' mean energy, so the Huang–Rhys factor is a lower bound. This isn't the light of a transition within Nb's own d or f shells, which wasn't calculated. In our one test, HSE06 put the emission of C in GaN 0.6 eV too low.", "In the study in r²SCAN, the last electron at a charge of −1 is bound hardly more deeply, if at all, than one that traps itself in the perfect crystal, which gains 0.50 eV with its self-interaction avoided. So it may belong or pass to the host, and that charge may not be stable. In such a compound of Ti, HSE06's gap may be too wide as well as too narrow, and the levels' depths err with it.", "The remaining notes are on the crystal's structure and ground state.", "Only estimates put some other structures of this formula higher, so one may still be lower. They rest partly on a stored DFT result in our DFT code's r²SCAN, and partly on structures that a learned potential relaxed, and DFT didn't."]}, "run_times": {"this_property": ["Our DFT code, r²SCAN single point (10 atoms, 98 k-points): 4 s on 4 vCPUs (AMD EPYC 9R14).", "Our DFT code, HSE06 single point with band energies (10 atoms, 4×4×4 k-mesh, bands at 4 k-points): 33 s on 16 vCPUs (AMD EPYC).", "Our DFT code, r²SCAN single point with band energies (10 atoms, 6×6×6 k-mesh, bands at 4 k-points): 7 s on 4 vCPUs (AMD EPYC).", "Our DFT code, r²SCAN DFPT Γ-point phonons, permittivity and Born charges with their ground state (10 atoms, 98 k-points, further k-points of its own for the field's response): 13 s on 16 vCPUs (AMD EPYC).", "pydefect, finite-size charge corrections, 25 runs: 2 to 4 s each on 4 vCPUs, summing to 68 s.", "Its runs, timed or not, include those on the perfect crystal, and the semilocal search for the defect's structures."]}}